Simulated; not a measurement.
{"formula": "Hf2C", "space_group": "Pnma", "property": "optical response and colour of a metal", "method": {"name": "r²SCAN", "program": "dft", "known_error": "In our tests on 21 metals, its reflectance near 633 nm missed the measured one by 4 percentage points in the median, but by 19 to 28 in copper, TiN and AuAl₂, and in an earlier test by 38 in VN."}, "notes": ["The spectrum is that of independent particles, without local fields or spin–orbit coupling. The free electrons' damping isn't calculated, but taken as 0.1 eV. The transitions between bands are smeared by 0.1 eV, and their lifetimes, which would smooth peaks and dips, are left out.", "A reflectance is a flat surface's at normal incidence, and the colour is that of its mirror reflection in daylight. They and ε are means over polarisations. The film is free-standing and has that mean ε, and the sunlight is AM1.5G. The sphere is far smaller than the wavelength, and a value for a range is a mean over photon energy.", "The lowest plasmon is taken as the first energy at which ε₁ rises through zero with an ε₂ under 2, or under 5 if that zero is sharp. The strongest peak of energy loss can lie far higher. Over 8 eV ε₁ often grazes zero, so the plasmon can be many eV wide, and another zero could have counted. Its energy hasn't been tested against measurement."], "structure": {"cell": {"a": 10.997, "b": 3.344, "c": 5.357}, "sites": [["Hf", "4c", 0.0273, 0.25, 0.242], ["Hf", "4c", 0.2193, 0.25, 0.8181], ["C", "4c", 0.3721, 0.25, 0.5345]], "relaxed_in": "r²SCAN", "starting_structure": "a calculated one from the Alexandria database"}, "values": {"unscreened_plasma_energy_of_free_electrons_eV": 3.33, "least_unscreened_plasma_energy_over_polarisations_eV": 2.67, "polarisation_of_plasmon_and_onset": "along b", "lowest_plasmon_eV": 18.43, "interband_onset_eV": null, "reflectance_percent": {"450 nm": 35, "550 nm": 36, "633 nm": 41, "650 nm": 43}, "permittivity_at_633_nm": {"ε1": 1.2, "ε2": 11}, "interband_ε2": {"0.5 eV": 39, "0.75 eV": 39, "1 eV": 24, "1.25 eV": 19, "1.5 eV": 16, "2 eV": 11, "3 eV": 9.1, "5 eV": 8.6}, "colour_CIELAB": {"L*": 67, "a*": 4, "b*": 2, "C*": 4}, "sunlight_absorbed_by_an_opaque_piece_percent": 52, "daylight_through_a_10_nm_film_percent": 42, "width_of_hyperbolic_range_eV": 0.0, "absorption_of_a_small_sphere_in_water_um2_per_um3": {"400 to 700 nm": 17, "700 to 1350 nm": 8.3}, "mean_interband_ε2_from_800_to_2500_nm": 27}, "ground_state": {"method": "r²SCAN", "program": "dft", "energy_above_hull_meV_per_atom": 57, "magnetic_order": "none"}, "notes_on_the_results": {"notes": ["The free electrons' plasma energy is 3.33 eV (2.7 along a, 4.3 along b and 2.7 along c). The plasmon is given for light polarised along b, where the crystal conducts best. That polarisation's ε₁ first rises through zero at 1.74 eV, but with an ε₂ of 7.9 that is too damped to count as a plasmon. The lowest zero that is sharp, or has little loss, is the plasmon at 18.43 eV.", "For light polarised along b, the ε₂ of the transitions between bands is already over 1 at 0.3 eV, the lowest energy that is looked at, so no onset is given. A clear window, in which it stays under 1 just above the plasmon, is looked for only where the plasmon lies under 5 eV.", "At 633 nm, by axis, ε is 0.40 + 11i along a, 1.3 + 7.3i along b and 2.0 + 15i along c. Depending on the polarisation, it reflects 43% along a, 34% along b and 47% along c, a contrast of 13 points.", "The absorption of a small sphere of it in water has no strong, clear peak between 0.5 and 5 eV, but rises to 43 μm² per μm³ by 5 eV. The sphere's plasmon needs ε₁ near −3.5 and a small ε₂.", "From 1.07 eV to 1.92 eV, ε₁ is negative for one polarisation and positive for another, and that is the widest of several such stretches. But to count as hyperbolic it has to be larger in size than ε₂ in both, and no such range is 0.05 eV wide. Within that stretch it comes nearest at 1.40 eV, where ε is −5.7 + 20i along a, −5.9 + 13i along b and 9.5 + 18i along c.", "The remaining notes are on the crystal's structure and ground state.", "Another structure of this formula, one built by analogy with a form of Ti₂C, in space group Fd-3m, lies 49 meV per atom below the crystal."]}, "run_times": {"this_property": ["r²SCAN single point with independent-particle optics (12 atoms, 300 k-points, 150-point k-mesh for the optics, 215 bands, k·p interpolation between the k-points): 3.9 min on 4 vCPUs (Intel Xeon)."]}}